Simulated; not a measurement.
{"formula": "Ti2AuN", "space_group": "P6_3/mmc", "property": "optical response and colour of a metal", "method": {"name": "r²SCAN", "program": "dft", "known_error": "In our tests on 21 metals, its reflectance near 633 nm missed the measured one by 4 percentage points in the median, but by 19 to 28 in copper, TiN and AuAl₂, and in an earlier test by 38 in VN."}, "notes": ["The spectrum is that of independent particles, without local fields or spin–orbit coupling. The free electrons' damping isn't calculated, but taken as 0.1 eV. The transitions between bands are smeared by 0.1 eV, and their lifetimes, which would smooth peaks and dips, are left out.", "A reflectance is a flat surface's at normal incidence, and the colour is that of its mirror reflection in daylight. They and ε are means over polarisations. The film is free-standing and has that mean ε, and the sunlight is AM1.5G. The sphere is far smaller than the wavelength, and a value for a range is a mean over photon energy. The dip is the lowest clear local minimum from 390 to 750 nm, and its place is only rough.", "r²SCAN puts the filled d bands of Au too high, so any transitions from them begin too low, in a true metal by some tenths of an eV.", "The lowest plasmon is taken as the first energy at which ε₁ rises through zero with an ε₂ under 2, or under 5 if that zero is sharp. The strongest peak of energy loss can lie far higher. Over 8 eV ε₁ often grazes zero, so the plasmon can be many eV wide, and another zero could have counted. Its energy hasn't been tested against measurement."], "caution": "The crystal's structure or ground state is in some doubt; see the notes after the results.", "structure": {"cell": {"a": 3.024, "c": 13.473}, "sites": [["Ti", "4f", "1/3", "2/3", 0.5837], ["Au", "2c", "1/3", "2/3", 0.25], ["N", "2a", 0, 0, 0]], "relaxed_in": "r²SCAN", "starting_structure": "a calculated one, made by putting other elements into a structure from the Materials Project or the Crystallography Open Database and relaxing it with the learned potential PET-OMat"}, "values": {"unscreened_plasma_energy_of_free_electrons_eV": 2.96, "least_unscreened_plasma_energy_over_polarisations_eV": 2.3, "polarisation_of_plasmon_and_onset": "across c", "lowest_plasmon_eV": 12.94, "interband_onset_eV": null, "reflectance_percent": {"450 nm": 51, "550 nm": 55, "633 nm": 50, "650 nm": 50}, "permittivity_at_633_nm": {"ε1": 1.8, "ε2": 17}, "dip_in_reflectance": {"wavelength_nm": 630, "reflectance_percent": 50}, "interband_ε2": {"0.5 eV": 64, "0.75 eV": 62, "1 eV": 53, "1.25 eV": 37, "1.5 eV": 28, "2 eV": 18, "3 eV": 13, "5 eV": 8.6}, "colour_CIELAB": {"L*": 78, "a*": -3, "b*": 1, "C*": 3}, "sunlight_absorbed_by_an_opaque_piece_percent": 41, "daylight_through_a_10_nm_film_percent": 23, "width_of_hyperbolic_range_eV": 0.0, "absorption_of_a_small_sphere_in_water_um2_per_um3": {"400 to 700 nm": 16, "700 to 1350 nm": 4.6}, "mean_interband_ε2_from_800_to_2500_nm": 48}, "ground_state": {"method": "r²SCAN", "program": "dft", "energy_above_hull_meV_per_atom": 38, "magnetic_order": "none"}, "notes_on_the_results": {"notes": ["The free electrons' plasma energy is 2.96 eV (3.2 across c and 2.3 along c). The plasmon is given for light polarised across c, where the crystal conducts best. That polarisation's ε₁ first rises through zero at 0.40 eV, but with an ε₂ of 91 that is too damped to count as a plasmon. The lowest zero that is sharp, or has little loss, is the plasmon at 12.94 eV.", "Up to 8 eV, the mean ε₂ of the transitions between bands has a local peak of 11 at 4.7 eV. For light polarised across c, the ε₂ of the transitions between bands is already over 1 at 0.3 eV, the lowest energy that is looked at, so no onset is given. A clear window, in which it stays under 1 just above the plasmon, is looked for only where the plasmon lies under 5 eV.", "At 633 nm, by axis, ε is 3.3 + 16i across c and −1.3 + 19i along c. Depending on the polarisation, it reflects 47% across c and 54% along c, a contrast of 7 points.", "Between 0.5 and 5 eV, a small sphere of it in water absorbs with its most prominent peak at 3.88 eV, where its cross-section for each volume is 53 μm² per μm³ and ε is −1.9 + 6.0i for the polarisation that absorbs most. The sphere's plasmon needs ε₁ near −3.5 and a small ε₂.", "From 2.76 eV to 3.98 eV, ε₁ is negative for one polarisation and positive for another, and that is the widest of several such stretches. But to count as hyperbolic it has to be larger in size than ε₂ in both, and no such range is 0.05 eV wide. Within that stretch it comes nearest at 3.80 eV, where ε is −3.0 + 6.9i across c and 2.8 + 6.6i along c.", "The remaining notes are on the crystal's structure and ground state.", "The crystal lies 38 meV per atom above another structure of this formula, one from Alexandria in space group Cmcm."]}, "run_times": {"this_property": ["r²SCAN single point with independent-particle optics (8 atoms, 784 k-points, 104 bands, k·p interpolation between the k-points): 1.9 min on 4 vCPUs (Intel Xeon)."]}}